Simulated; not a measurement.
{"formula": "Pu2Cl8F", "space_group": "P-1", "property": "electric field gradients and quadrupole couplings", "method": {"name": "r²SCAN+rVV10", "program": "dft", "known_error": "In our tests on 74 crystals, none a known magnet or with a U, 83 quadrupole couplings lay typically 10% from the measured ones, but small ones can be far off, and in four salts with nearly degenerate d orbitals Fe's Mössbauer splittings were mostly 1.6 to 3 times too large."}, "notes": ["The gradients are for atoms at rest. Vzz is the tensor's principal value of largest size. A coupling is the size of eQVzz/h, for the isotope's tabulated quadrupole moment Q (Stone, IAEA, INDC(NDS)-0833, 2021). A site's number counts its element's sites in the structure's order.", "Spin–orbit coupling is left out, which can move the gradients at and beside Pu. In our tests it moved some heavy elements' by next to nothing, and Bi's in Bi₂Se₃ by over half.", "The gradients are those of the magnetic state, whose order, uneven filling of the orbitals or slight distortion can give a site a gradient or an asymmetry that the structure's symmetry forbids. Where it makes a site's atoms differ, the largest is given. An NQR line leaves out the hyperfine field of that order, which would split it.", "The remaining notes are on the crystal's structure and ground state.", "A partly filled 5f shell has several states in r²SCAN, and a calculation can end in one that is up to 0.1 eV per atom above the lowest, with another gap and another ranking of the magnetic orders. An order of the 5f electrons can distort a crystal far more here than it really does: in our tests it strained a cubic one by 3.5%.", "r²SCAN puts the filled 5f levels of plutonium too high and the empty ones too low, so the real gap may be much wider than r²SCAN's, as it was by 1.5 to 2 eV in our tests of three dioxides.", "r²SCAN+rVV10 can choose the wrong magnetic order, or give one to a crystal that really has none."], "caution": "The crystal's structure or ground state is in some doubt; see the notes after the results.", "values": {"sites": {"Pu": {"Vzz_1e21_V_per_m2": null}, "Cl1": {"Vzz_1e21_V_per_m2": -6.1, "asymmetry": 0.79, "Vzz_axis": "at 80° to its shortest bond (to Pu)", "isotope": "35Cl", "quadrupole_coupling_size_MHz": 12.1, "highest_NQR_line_MHz": 6.63}, "Cl2": {"Vzz_1e21_V_per_m2": -7.28, "asymmetry": 0.42, "Vzz_axis": "at 83° to its shortest bond (to Pu)", "isotope": "35Cl", "quadrupole_coupling_size_MHz": 14.4, "highest_NQR_line_MHz": 7.4}, "Cl3": {"Vzz_1e21_V_per_m2": 6.73, "asymmetry": 0.18, "Vzz_axis": "at 24° to its shortest bond (to Pu)", "isotope": "35Cl", "quadrupole_coupling_size_MHz": 13.3, "highest_NQR_line_MHz": 6.68}, "Cl4": {"Vzz_1e21_V_per_m2": 20.0, "asymmetry": 0.55, "Vzz_axis": "towards a neighbouring Cl", "isotope": "35Cl", "quadrupole_coupling_size_MHz": 39.5, "highest_NQR_line_MHz": 20.7}, "F": {"Vzz_1e21_V_per_m2": 8.93, "asymmetry": 0.34}}}, "structure": {"cell": {"a": 6.085, "b": 6.677, "c": 7.17, "alpha": 74.36, "beta": 79.86, "gamma": 83.22}, "sites": [["Pu", "2i", 0.0019, 0.2017, 0.2092], ["Cl", "2i", 0.1451, 0.1647, 0.5551], ["Cl", "2i", 0.1821, 0.5651, 0.1164], ["Cl", "2i", 0.3394, 0.6215, 0.6418], ["Cl", "2i", 0.4242, 0.022, 0.1766], ["F", "1a", 0, 0, 0]], "relaxed_in": "r²SCAN+rVV10", "starting_structure": "a calculated one from the Alexandria database"}, "ground_state": {"method": "r²SCAN+rVV10", "program": "dft", "energy_above_hull_meV_per_atom": 103, "magnetic_order": "antiferromagnetic"}, "notes_on_the_results": {"notes": ["In 10²¹ V/m², Vzz comes out as −37.9 (asymmetry 0.51) at Pu. That isn't given as a value, since the f shell may be partly filled, and this calculation can't be relied on for which of its orbitals are filled.", "By Löwdin's projections, Cl2's p orbital along the axis of Vzz holds 1.83 electrons, and the two across it 1.72 each on average; Cl3's p orbital along the axis of Vzz holds 1.66 electrons, and the two across it 1.79 each on average; Cl4's p orbital along the axis of Vzz holds 1.48 electrons, and the two across it 1.83 each on average. These counts move charge from anions to cations, so they compare only between sites with like neighbours, and to about 0.03 electron. In our tests such counts followed large changes of a gradient, but not always those of about 10%.", "The remaining notes are on the crystal's structure and ground state.", "The crystal's relaxation began in space group C2/m with 11 atoms in the primitive cell, and didn't keep that symmetry.", "The ground state's moments on plutonium are the spins alone, without the orbital moments that spin–orbit coupling brings. The real moments on plutonium, and their order, may be quite different, or they may vanish.", "Against the structure on which the magnetic orders were first compared, the lowest one's relaxation strains the crystal by up to 4.6% and shifts atoms by up to 0.65 Å."]}, "run_times": {"this_property": ["r²SCAN+rVV10 single point with electric field gradients (22 atoms, 72 k-points, spin-polarised): 6.5 min on 16 vCPUs (AMD EPYC).", "r²SCAN+rVV10 single point (22 atoms, 72 k-points, spin-polarised): 13 min on 16 vCPUs (Intel Xeon).", "Together these used 5.1 vCPU-hours."]}}